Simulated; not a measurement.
{"formula": "Rh4AgZnGa2", "space_group": "P4/mmm", "property": "relaxed structure and formation energy", "method": {"name": "r²SCAN", "program": "dft", "known_error": "On alloys and other crystals with few anions or none in our tests, it missed measured formation enthalpies by 0.05 eV per atom and volumes by 1.5% on average. Its competing phases and elements may have used any of our builds. Put on one zero, their energies agreed within 0.13 meV per atom in nine of ten, but about one magnetic run in fifty ended in another state."}, "notes": ["A learned potential took the relaxation's first steps, and DFT finished it. No distortion of lower symmetry was looked for, except any that an order of spins or orbitals brings, so the crystal may be unstable against one.", "The hull is built from a list of measured and predicted phases of these elements, in the same method. Most of those were relaxed by a learned potential and then loosely by DFT, which in a few left the potential's cell as it was.", "In our tests the cohesive energies of 22 transition metals missed by 0.4 eV per atom on average, and a compound carries its elements' errors in proportion.", "The states at the Fermi level are averaged over about 0.1 eV.", "A label such as Ga1 counts that element's sites, in the structure's order.", "The formation energy is relative to fcc Rh, fcc Ag, hcp Zn and α-Ga.", "Our list of phases has no other structure of this formula, so none was compared."], "values": {"formation_energy_eV_per_atom": -0.428, "energy_above_hull_meV_per_atom": 112, "cohesive_energy_eV_per_atom": 4.4, "band_gap_eV": 0.0, "states_at_fermi_level_per_eV_per_atom": 0.51, "unenhanced_sommerfeld_coefficient_mJ_per_K2_per_mol_of_atoms": 1.21, "density_g_per_cm3": 10.78, "volume_Å3_per_atom": 13.95, "magnetic_order": "none", "dimensions_of_bonding": 3, "is_polar": false, "nearest_neighbours_Å": {"Rh–Ga": 2.58, "Rh–Zn": 2.58, "Rh–Ag": 2.67}, "neighbours": {"Rh": "2 Zn at 2.58 Å, 4 Ga (2 at 2.58 and 2 at 2.67 Å), 2 Ag at 2.67 Å and 5 Rh (1 at 2.92 and 4 at 3.02 Å)", "Ag": "8 Rh at 2.67 Å and 6 Ga (4 at 3.02 and 2 at 3.07 Å)", "Zn": "8 Rh at 2.58 Å and 6 Ga (4 at 3.02 and 2 at 3.07 Å)", "Ga1": "8 Rh at 2.58 Å, 4 Zn at 3.02 Å and 2 Ag at 3.07 Å", "Ga2": "8 Rh at 2.67 Å, 4 Ag at 3.02 Å and 2 Zn at 3.07 Å"}, "lowest_mixture_of_other_formulas": [{"formula": "Rh3ZnGa2", "space_group": "P-3m1", "share_of_atoms": 0.75, "formation_energy_eV_per_atom": -0.719, "structure_is_by_analogy": true}, {"formula": "Ag", "share_of_atoms": 0.125}, {"formula": "Rh", "share_of_atoms": 0.125}], "energy_above_that_mixture_meV_per_atom": 112}, "structure": {"cell": {"a": 4.265, "c": 6.136}, "sites": [["Rh", "4i", 0, 0.5, 0.2621], ["Ag", "1a", 0, 0, 0], ["Zn", "1d", 0.5, 0.5, 0.5], ["Ga", "1b", 0, 0, 0.5], ["Ga", "1c", 0.5, 0.5, 0]], "relaxed_in": "r²SCAN", "before_relaxation": {"source": "a calculated one from the Open Quantum Materials Database", "space_group": "P4/mmm", "cell": {"a": 4.319, "c": 6.193}, "sites": [["Rh", "4i", 0, 0.5, 0.2616], ["Ag", "1a", 0, 0, 0], ["Zn", "1d", 0.5, 0.5, 0.5], ["Ga", "1b", 0, 0, 0.5], ["Ga", "1c", 0.5, 0.5, 0]]}}, "notes_on_the_results": {"notes": ["No lower state came from starting with parallel spins."]}, "run_times": {"relaxation_and_ground_state": ["The learned potential PET-MAD, first guess at the structure, which DFT may not use (8 atoms): 9 s on 4 vCPUs (AMD EPYC).", "r²SCAN single point, 5 runs (8 atoms): from 10 s (256 k-points, light settings) to 18 s (768 k-points) on 4 vCPUs (Intel Xeon), summing to 72 s.", "r²SCAN relaxation (8 atoms, 360 k-points, 5 steps): 21 s on 4 vCPUs (Intel Xeon).", "r²SCAN single point with band energies (8 atoms, 392 k-points, bands at 193 k-points): 24 s on 4 vCPUs (Intel Xeon).", "Together these used 8.4 vCPU-minutes."]}}